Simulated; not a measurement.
{"material": "amorphous Si₈₄Ba₆Al₅B₅ oxynitride with 80% N", "nominal_atomic_percent": {"Al": 2.13, "B": 2.13, "Ba": 2.55, "N": 45.96, "O": 11.49, "Si": 35.74}, "how_its_cells_were_made": "The learned potential PET-MAD-S 1.6 cooled 6 melts of about 101 atoms (starting temperature 4000 to 4400 K) at 110 to 120 K/ps, with its pressure corrected to DFT's, to 45% of their starting temperature, and then to 300 K in a few ps. VASP, in r²SCAN+rVV10 without spin, then relaxed each glass's atoms and volume at 0 K. Springs kept the hot anions from pairing. So fast a quench leaves more disorder than a real glass has, and the composition may really crystallise or unmix.", "caution": "Some of these results are doubtful; see the notes after them.", "cells": 6, "density": {"method": "The volume that VASP's r²SCAN+rVV10 gave after the learned potential's quench.", "known_error": "It was 4% from the measured density (root mean square) in 45 oxide glasses and dense films.", "g_per_cm3": 3.14}, "thermal_conductivity": {"method": "Calculated by the harmonic theory of Allen and Feldman, in r²SCAN+rVV10 without spin, by our plane-wave PAW DFT code. That relaxed each cell's atoms again at its volume, to 0.003 eV/Å, and found its force constants by perturbation theory, at 500 eV and Γ. They were interpolated to 4×4×4 wavevectors, with the long-ranged forces of the Born charges. A mode's diffusivity sums its couplings to the others by the heat flux, and we gave that sum's delta function a Gaussian's standard deviation of 1.7 to 1.8 meV, which is four spacings of the lower half of the modes. The modes have Bose–Einstein statistics, and the structure is frozen at every temperature. Anharmonicity, the long free paths of sound waves, any electrons' heat and a film's interfaces are left out.", "known_error": "It usually reads low, and it failed its check on films. For about 55 bulk oxide glasses at room temperature, it gave a median 0.8 of the measured value, and 0.65 to 1.1 for eight in ten. About a quarter of those were measured as diffusivities, which we multiplied by our own heat capacities. For 19 oxide and nitride films the median was 0.8 too, but that range was 0.5 to 1.6, and it predicted the changes between one laboratory's films no better than assuming none. In–Zn and In–Ga–Zn oxides read 0.45 to 0.75, and no oxide of Hf or Zr could be checked. Other temperatures are nearly unchecked, and the cold values can be much lower still, as Si₃N₄'s was at 100 K.", "numerical_tests": "In tests on three to fourteen oxide cells each, other k-points, a higher cutoff or HSE06 moved the value at 300 K by under 2%. Twice the atoms moved Al₂O₃'s by 2%, and SiO₂'s by −1 ± 8%. VASP's force constants, with our own sum, agreed within 3% in two cells.", "cautions": ["Some of these results are doubtful; see the notes after them."], "at_300_k_w_per_m_k": 1.13, "its_standard_error_over_the_cells": 0.03, "by_cell_at_300_k_w_per_m_k": {"1": 1.08, "2": 1.18, "3": 1.14, "4": 1.14, "5": 1.05, "6": 1.22}, "thermal_diffusivity_at_300_k_mm2_per_s": 0.573, "by_temperature_w_per_m_k": {"100 K": 0.415, "150 K": 0.672, "200 K": 0.872, "250 K": 1.02, "300 K": 1.13, "400 K": 1.29, "500 K": 1.38, "600 K": 1.44}, "notes_on_the_results": {"cautions": ["In cell 2, some interpolated modes away from Γ are imaginary, and are left out."]}}, "minimum_thermal_conductivity": {"method": "Cahill and Pohl's formula, for comparison, with the speeds of sound from Voigt's averages of VASP's r²SCAN+rVV10 elastic constants. For those a learned potential proposed how the ions follow a strain.", "known_error": "For about 75 oxides and nitrides, the value at 300 K was a median 1.0 times the measured one, and 0.7 to 1.6 for eight in ten. Such cells' Young's moduli average about a fifth under the measured ones, so the speeds are probably a tenth low.", "longitudinal_and_transverse_speeds_km_per_s": [8.48, 4.86], "at_300_k_w_per_m_k": 1.4, "at_high_temperature_w_per_m_k": 1.9}, "thermodynamics": {"method": "Our harmonic sums over the same r²SCAN+rVV10 modes of our DFT code, at constant volume.", "known_error": "They weren't checked against measurements. They leave out anharmonicity, expansion, the glass transition and the configurational entropy.", "heat_capacity_j_per_g_k": {"100 K": 0.175, "150 K": 0.308, "200 K": 0.431, "250 K": 0.539, "300 K": 0.63, "400 K": 0.767, "500 K": 0.859, "600 K": 0.92}, "vibrational_entropy_at_300_k_j_per_k_and_mole_of_atoms": 11.6, "zero_point_energy_mev_per_atom": 108.0}, "vibrations": {"method": "Our sums over the same harmonic r²SCAN+rVV10 modes and Allen–Feldman diffusivities of our DFT code, with the cells pooled. A participation ratio is 1 where all atoms share a mode's energy equally.", "known_error": "They weren't checked against measurements. In four cells of various glasses, VASP's wavenumbers agreed within about 5 cm⁻¹ (root mean square). So small a cell describes the lowest band poorly, and overstates a localised mode's participation ratio.", "columns": ["per cent of the modes", "their mean diffusivity in mm²/s", "per cent of the conductivity at 300 K", "their mean participation ratio at Γ", "per cent of the infrared intensity at Γ, by the Born charges of every cell"], "by_wavenumber_per_cm": {"0 to 100": [3.0, 0.81, 7.4, 0.04, 0.3], "100 to 200": [8.1, 0.824, 19.6, 0.4, 0.6], "200 to 300": [11.5, 0.724, 22.7, 0.47, 1.3], "300 to 400": [12.9, 0.649, 20.4, 0.48, 3.2], "400 to 500": [11.6, 0.537, 13.3, 0.47, 6.0], "500 to 600": [8.3, 0.442, 6.5, 0.43, 5.5], "600 to 700": [8.5, 0.322, 4.0, 0.36, 7.1], "700 to 800": [8.4, 0.217, 2.1, 0.29, 14.1], "800 to 900": [8.2, 0.227, 1.7, 0.24, 21.6], "900 to 1000": [7.4, 0.234, 1.2, 0.2, 19.1], "1000 to 1100": [5.6, 0.24, 0.7, 0.17, 10.0], "1100 to 1200": [4.2, 0.177, 0.3, 0.09, 6.2], "1200 to 1300": [1.4, 0.088, 0.0, 0.04, 2.6], "1300 to 1400": [0.3, 0.033, 0.0, 0.02, 1.2], "1400 to 1500": [0.2, 0.119, 0.0, 0.03, 0.5], "1500 to 1600": [0.1, 0.036, 0.0, 0.02, 0.5], "1800 to 1900": [0.1, 0.023, 0.0, 0.02, 0.2]}}, "dielectric_response": {"method": "Perturbation theory in r²SCAN+rVV10 by our DFT code, on a shifted 2×2×2 mesh, with the ions' part from the harmonic modes at Γ. One soft mode can dominate that part in a cell, so these are medians over every cell.", "known_error": "These weren't themselves checked against measurements. In 356 oxide cells both constants were a median 2% above those of a method in VASP, whose static constant erred by about 25% against measured oxides. That one was 1.6 to 1.8 times too high for five of nine films with much La or Zr, and only 0.4 to 0.6 of the four highest measured constants, those of Nb₂O₅, SrTa₂O₆, LaLuO₃ and a bismuth borate.", "electronic_dielectric_constant": 3.75, "static_dielectric_constant": 8.5, "mean_born_charges_e": {"Al": 2.86, "B": 1.97, "Ba": 2.74, "N": -2.36, "O": -2.0, "Si": 3.19}}, "notes_on_the_results": {"caution": ["In these cells, as last relaxed in r²SCAN+rVV10 by our DFT code, boron has only two neighbours within 2 Å at 1 of 13 sites. The learned potential's fast quench often leaves such atoms, which a real glass needn't have. In r²SCAN+rVV10, cells with them typically have a harmonic mode at 1,800 to 2,100 cm⁻¹, which cells without them lack."]}, "run_times": ["r²SCAN+rVV10 relaxation, perturbation theory with a field and Allen–Feldman sums in our DFT code, 6 runs (99 to 101 atoms): 321 to 427 s each on 16 vCPUs (AMD EPYC)."]}